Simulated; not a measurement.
{"formula": "Y2Cu4AuGa3", "space_group": "P-4m2", "property": "Bader charges", "method": {"name": "r²SCAN, with Bader's analysis of the density", "program": "our DFT code", "known_error": "In our tests on over 100 crystals, our DFT code's and VASP's mean charges of an element differed by 0.01 e in the median, and by about 0.3 e at most, in perchlorates, where our DFT code's match a calculation with all the electrons."}, "notes": ["Sites are numbered by element in the order of the structure's list, and are given only where an element's atoms differ by 0.05 e or more.", "A Bader charge is not an oxidation state: in a salt it's usually smaller, and in an alloy it also counts how the atoms share the space.", "Our own script averages the atoms' charges, and gives any maximum of the density on a bond between two like atoms of a non-metal or metalloid to those atoms.", "Electrons between the atoms, as in an electride, count as an atom's unless the density has a maximum there.", "The values leave out spin–orbit coupling."], "values": {"mean_charges_e": {"Y": 1.77, "Cu": -0.47, "Au": -0.99, "Ga": -0.22}, "charges_of_unlike_sites_e": {"Ga1": 0.08, "Ga2": -0.37}, "mean_basin_volumes_Å3": {"Y": 15.9, "Cu": 16.0, "Au": 23.4, "Ga": 17.5}}, "structure": {"cell": {"a": 4.076, "c": 10.333}, "sites": [["Y", "2g", 0, 0.5, 0.2424], ["Cu", "1a", 0, 0, 0], ["Cu", "1b", 0.5, 0.5, 0], ["Cu", "2g", 0, 0.5, 0.6465], ["Au", "1c", 0.5, 0.5, 0.5], ["Ga", "1d", 0, 0, 0.5], ["Ga", "2g", 0, 0.5, 0.8743]], "relaxed_in": "r²SCAN", "starting_structure": "a calculated one from the Alexandria database"}, "ground_state": {"method": "r²SCAN", "program": "our DFT code", "energy_above_hull_meV_per_atom": 82, "magnetic_order": "none"}, "run_times": {"this_property": ["Our DFT code, r²SCAN single point with Bader charges (10 atoms, 486 k-points): 58 s on 4 vCPUs (AMD EPYC)."]}}